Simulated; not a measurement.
{"formula": "La6SbAs5", "space_group": "C2/m", "property": "optical response and colour of a metal", "method": {"name": "r²SCAN+rVV10", "program": "dft", "known_error": "In our tests on 21 metals, its reflectance near 633 nm missed the measured one by 4 percentage points in the median, but by 19 to 28 in copper, TiN and AuAl₂, and in an earlier test by 38 in VN."}, "notes": ["The spectrum is that of independent particles, without local fields or spin–orbit coupling. The free electrons' damping isn't calculated, but taken as 0.1 eV. The transitions between bands are smeared by 0.1 eV, and their lifetimes, which would smooth peaks and dips, are left out.", "A reflectance is a flat surface's at normal incidence, and the colour is that of its mirror reflection in daylight. They and ε are means over polarisations. The film is free-standing and has that mean ε, and the sunlight is AM1.5G. The sphere is far smaller than the wavelength, and a value for a range is a mean over photon energy. The dip is the lowest clear local minimum from 390 to 750 nm, and its place is only rough.", "r²SCAN+rVV10 misplaces the f levels of La, so the transitions from or to them are unreliable."], "caution": "Some of these results are doubtful; see the notes after them.", "structure": {"cell": {"a": 7.641, "b": 13.228, "c": 7.636, "beta": 109.47}, "sites": [["La", "4i", 0.2574, 0, 0.745], ["La", "8j", 0.2439, 0.3287, 0.7457], ["Sb", "2a", 0, 0, 0], ["As", "2d", 0, 0.5, 0.5], ["As", "4g", 0, 0.3332, 0], ["As", "4h", 0, 0.1648, 0.5]], "relaxed_in": "r²SCAN+rVV10", "starting_structure": "a calculated one from the Alexandria database"}, "values": {"unscreened_plasma_energy_of_free_electrons_eV": null, "polarisation_of_plasmon_and_onset": "none, as they are those of the mean ε", "lowest_plasmon_eV": null, "interband_onset_eV": null, "reflectance_percent": {"450 nm": 34, "550 nm": 32, "633 nm": 34, "650 nm": 34}, "permittivity_at_633_nm": {"ε1": 8.0, "ε2": 8.5}, "dip_in_reflectance": {"wavelength_nm": 520, "reflectance_percent": 31}, "interband_ε2": {"0.5 eV": 9.3, "0.75 eV": 10, "1 eV": 9.7, "1.25 eV": 9.2, "1.5 eV": 9.0, "2 eV": 8.3, "3 eV": 9.2, "5 eV": 8.0}, "colour_CIELAB": {"L*": 64, "a*": 3, "b*": -2, "C*": 4}, "sunlight_absorbed_by_an_opaque_piece_percent": 64, "daylight_through_a_10_nm_film_percent": 46, "width_of_hyperbolic_range_eV": 0.0, "absorption_of_a_small_sphere_in_water_um2_per_um3": {"400 to 700 nm": 10, "700 to 1350 nm": 4.6}, "mean_interband_ε2_from_800_to_2500_nm": 9.7}, "ground_state": {"method": "r²SCAN+rVV10", "program": "dft", "energy_above_hull_meV_per_atom": 14, "magnetic_order": "none"}, "notes_on_the_results": {"notes": ["In this method it is a semimetal, whose few free carriers depend on how the Fermi level is smeared. Their plasma energy comes out about 0.6 eV, which is too rough to count as a value, and the plasmon gets none either.", "Up to 8 eV, the mean ε₂ of the transitions between bands has local peaks of 11 at 0.7 eV, 11 at 4.2 eV and 9.6 at 6.0 eV. It is already over 1 at 0.3 eV, the lowest energy that is looked at, so no onset is given.", "The absorption of a small sphere of it in water has no strong, clear peak between 0.5 and 5 eV, but rises to 42 μm² per μm³ by 5 eV. The sphere's plasmon needs ε₁ near −3.5 and a small ε₂.", "The remaining notes are on the crystal's structure and ground state.", "The ground state's bands, in r²SCAN+rVV10, touch or overlap only slightly, and that functional can close a real gap."]}, "run_times": {"this_property": ["r²SCAN+rVV10 single point with independent-particle optics (12 atoms, 192 k-points, 48-point k-mesh for the optics, 249 bands, k·p interpolation between the k-points): 2.1 min on 16 vCPUs (Intel Xeon)."]}}